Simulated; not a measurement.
{"formula": "TiCl2F", "space_group": "Immm", "property": "magnetic ground state among collinear orders", "method": {"name": "r²SCAN+U+rVV10 (U = 1.4 eV on Ti)", "program": "dft", "known_error": "On oxides and halides with a U in our tests, it told rightly whether a magnet has a net moment or is an antiferromagnet in 158 of 184, missed measured ordered moments by 0.3 μB on average, and gave an order to 10 of 11 that really have none. Its competing phases and elements may have used any of our builds. Put on one zero, their energies agreed within 0.13 meV per atom in nine of ten, but about one magnetic run in fifty ended in another state."}, "notes": ["The moments are spins alone, and a site's is that within a sphere whose radius is about 0.4 of its atom's shortest bond.", "In our tests on five chlorides and bromides, the gap in r²SCAN with a U was up to 1.5 eV too narrow. We have tested no fluoride, whose gap may be several eV too narrow.", "A U can give moments to a compound with one d electron that really has none, as it does the metal SrVO₃, and VO₂, whose ions really pair."], "caution": "Some of these results are doubtful; see the notes after them.", "values": {"magnetic_order": "antiferromagnetic", "kind_of_order_is_decided_in_this_method": true, "net_moment_μB_per_formula_unit": 0.0, "site_moments_μB": {"Ti": [0.67, -0.67]}, "list_of_orders": [{"order": "the ground state's order (spins opposed in all of the Ti–Ti pairs at 3.58 Å, all at 3.89 Å and half at 6.40 Å)", "energy_meV_per_magnetic_atom": -5.5}, {"order": "spins opposed in all of the Ti–Ti pairs at 3.58 Å, half at 3.89 Å and half at 6.40 Å", "energy_meV_per_magnetic_atom": -5.4}, {"order": "spins opposed in all of the Ti–Ti pairs at 3.58 Å, none at 3.89 Å and half at 6.40 Å", "energy_meV_per_magnetic_atom": -5.4}, {"order": "spins opposed in none of the Ti–Ti pairs at 3.58 Å, all at 3.89 Å and half at 6.40 Å", "energy_meV_per_magnetic_atom": 0.0}, {"order": "parallel spins", "energy_meV_per_magnetic_atom": 0}]}, "structure": {"cell": {"a": 3.526, "b": 3.894, "c": 11.808}, "sites": [["Ti", "2a", 0, 0, 0], ["Cl", "4j", 0.5, 0, 0.1425], ["F", "2d", 0.5, 0, 0.5]], "relaxed_in": "r²SCAN+U+rVV10 (U = 1.4 eV on Ti)", "starting_structure": "a calculated one, made by putting other elements into a structure from the Materials Project or the Crystallography Open Database and relaxing it with the learned potential PET-OMat"}, "ground_state": {"method": "r²SCAN+U+rVV10", "program": "dft", "energy_above_hull_meV_per_atom": 0}, "notes_on_the_results": {"notes": ["By their coarse meshes of k-points, the list's energies can be several meV off.", "Spins are opposed in all of the Ti–Ti pairs at 3.53 Å and in all at 3.89 Å. The spins form alternating (110) layers, 2.6 Å apart. The pairs that F bridges at over 140° are Ti–F–Ti at 3.89 Å (180°), all opposed.", "This is the lowest state found from 11 collinear starts. The list's distances and energies, per Ti, are from rougher runs with fewer k-points, on the structure relaxed from parallel spins. With the two compared states relaxed and with the full k-points, this state lies 9.5 meV per Ti below parallel spins. The list leaves out further states, from +0.1 up.", "The electrons with a U may settle in several states, and this is the lowest that a search found in this cell."]}}